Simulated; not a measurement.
{"formula": "Ca3UP4", "space_group": "P2/c", "property": "band gap", "method": {"name": "HSE06, without phonons or spin–orbit coupling, but for the values that name the coupling", "program": "dft", "known_error": "In our three tests on gaps that end in an empty f level, HSE06 without spin–orbit coupling lay 0 to 1.1 eV above the measured optical gap."}, "notes": ["HSE06's band edges were sought on its k-mesh, at points where the ground state's bands lie at or near their edges, and where its own levels pointed to a narrower gap. So a place that symmetry doesn't fix is usually taken from those bands, and is only rough.", "The change that spin–orbit coupling makes to the gap is from HSE06 made self-consistent with it.", "Coordinates of k are in the reciprocal axes of the conventional cell."], "structure": {"cell": {"a": 7.043, "b": 8.164, "c": 7.063, "beta": 109.92}, "sites": [["Ca", "2e", 0, 0.1189, 0.25], ["Ca", "2e", 0, 0.6266, 0.25], ["Ca", "2f", 0.5, 0.8773, 0.25], ["U", "2f", 0.5, 0.3685, 0.25], ["P", "4g", 0.2619, 0.144, 0.0206], ["P", "4g", 0.2832, 0.3928, 0.4982]], "relaxed_in": "r²SCAN", "starting_structure": "a calculated one from the Alexandria database"}, "values": {"band_gap_eV": 1.53, "gap_type": "indirect", "valence_top_at": "near k = (0.36, 0.5, −0.39)", "conduction_bottom_at": "Γ", "least_direct_gap_eV": 1.62, "least_direct_gap_at": "Γ", "band_gap_with_spin_orbit_eV": 1.14, "gap_type_with_spin_orbit": "direct, or nearly so", "least_direct_gap_with_spin_orbit_eV": 1.14}, "ground_state": {"method": "r²SCAN", "program": "dft", "energy_above_hull_meV_per_atom": 57, "band_gap_eV": 0.93, "band_gap_with_spin_orbit_eV": 0.78, "magnetic_order": "none"}, "run_times": {"this_property": ["HSE06 single point with band energies, 2 runs (16 atoms): 58 s (8 k-points, bands at 3 k-points) and 6.0 min (40 k-points, bands at 9 k-points) on 16 vCPUs (Intel Xeon).", "HSE06+SOC single point with band energies (16 atoms, 8 k-points, bands at 3 k-points): 15 min on 16 vCPUs (Intel Xeon).", "Together these used 5.9 vCPU-hours."]}}